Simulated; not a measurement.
{"formula": "Tl2AgUSe4", "space_group": "P2/m", "property": "relaxed structure and formation energy", "method": {"name": "r²SCAN+rVV10", "program": "dft", "known_error": "On compounds of Pa to Cm in our tests, with or without rVV10, it missed over 50 measured formation enthalpies by 0.07 to 0.08 eV per atom and 147 volumes by 2.2% on average. Its competing phases and elements may have used any of our builds. Put on one zero, their energies agreed within 0.13 meV per atom in nine of ten, but about one magnetic run in fifty ended in another state."}, "notes": ["A learned potential took the relaxation's first steps, and DFT finished it. No distortion of lower symmetry was looked for, except any that an order of spins or orbitals brings, so the crystal may be unstable against one.", "The values with spin–orbit coupling rest on a further run, with no atom moved and the spins started along c. All the others leave it out. With Pa to Cm we haven't tested the coupling's effect on the formation energy against measurement, and it can differ much between functionals and between programs.", "The hull is built from a list of measured and predicted phases of these elements, in the same method. Most of those were relaxed by a learned potential and then loosely by DFT, which in a few left the potential's cell as it was.", "In our tests the cohesive energies of 22 transition metals missed by 0.4 eV per atom on average, and a compound carries its elements' errors in proportion.", "In our tests the cohesive energies of Th to Cm missed by up to 1 eV per atom.", "Without spin–orbit coupling, which lowers free atoms of Tl, Pb, Bi and Po, the cohesive energy is too high.", "A label such as Tl1 counts that element's sites, in the structure's order.", "The formation energy is relative to hcp Tl, fcc Ag, α-U and trigonal Se.", "Our list of phases has no other structure of this formula, so none was compared.", "A partly filled 5f shell has several states in r²SCAN, and a calculation can end in one that is up to 0.1 eV per atom above the lowest, with another gap and another ranking of the magnetic orders.", "The moments on uranium are the spins alone, without the orbital moment, which opposes the spin and is usually as large or larger. The real moments on uranium, and their order, may be quite different, or they may vanish.", "Uranium has no stable isotope, so this crystal is radioactive.", "Its gap is called direct or indirect in the zone of the magnetic cell, which is twice as large as the crystal's primitive cell and folds its bands. r²SCAN puts the filled 5f levels of uranium too high and the empty ones too low, so the real gap may be much wider than r²SCAN's.", "Its two gaps alone don't show whether spin–orbit coupling has inverted the bands.", "r²SCAN+rVV10 can choose the wrong magnetic order, or give one to a crystal that really has none."], "values": {"formation_energy_eV_per_atom": -0.782, "energy_above_hull_meV_per_atom": 45, "cohesive_energy_eV_per_atom": 3.87, "band_gap_eV": 0.12, "gap_is_direct": false, "least_direct_gap_eV": 0.26, "density_g_per_cm3": 8.24, "volume_Å3_per_atom": 26.97, "magnetic_order": "antiferromagnetic", "kind_of_order_is_decided_in_this_method": true, "net_moment_μB_per_formula_unit": 0.0, "formation_energy_with_spin_orbit_eV_per_atom": -0.758, "band_gap_with_spin_orbit_eV": 0.07, "dimensions_of_bonding": 3, "is_polar": false, "nearest_neighbours_Å": {"U–Se": 2.69, "Ag–Se": 2.79, "Tl–Se": 3.18}, "neighbours": {"Tl1": "6 Se (2 at 3.27 and 4 at 3.28 Å) [TlSe₆ octahedron, angles 77 to 103°]", "Tl2": "6 Se (2 at 3.18 and 4 at 3.21 Å) [TlSe₆ octahedron, angles 73 to 107°]", "Ag": "6 Se (2 at 2.79 and 4 at 2.90 Å) [AgSe₆ octahedron]", "U": "6 Se (2 at 2.69 and 4 at 2.83 Å) [USe₆ octahedron, angles 84 to 96°]", "Se1": "1 U at 2.69 Å, 2 Ag at 2.90 Å and 3 Tl (2 at 3.21 and 1 at 3.27 Å)", "Se2": "1 Ag at 2.79 Å, 2 U at 2.83 Å and 3 Tl (1 at 3.18 and 2 at 3.28 Å)"}, "shortest_distances_of_other_pairs_Å": {"Tl–Tl": 3.94, "Ag–U": 3.94}, "lowest_mixture_of_other_formulas": [{"formula": "Tl2Ag2USe4", "space_group": "C2/m", "share_of_atoms": 0.562, "formation_energy_eV_per_atom": -0.772}, {"formula": "TlU2Se6", "space_group": "Immm", "share_of_atoms": 0.225, "formation_energy_eV_per_atom": -1.154, "structure_is_from": "the Materials Project"}, {"formula": "Tl4USe4", "space_group": "C2/m", "share_of_atoms": 0.113, "formation_energy_eV_per_atom": -0.854, "structure_is_from": "Alexandria"}, {"formula": "TlSe", "space_group": "I4/mcm", "share_of_atoms": 0.1, "formation_energy_eV_per_atom": -0.371, "structure_is_from": "the Materials Project"}], "energy_above_that_mixture_meV_per_atom": 45}, "structure": {"cell": {"a": 6.678, "b": 4.201, "c": 8.058, "beta": 107.36}, "sites": [["Tl", "1a", 0, 0, 0], ["Tl", "1e", 0.5, 0.5, 0], ["Ag", "1f", 0, 0.5, 0.5], ["U", "1g", 0.5, 0, 0.5], ["Se", "2m", 0.2524, 0, 0.7094], ["Se", "2n", 0.2702, 0.5, 0.2939]], "relaxed_in": "r²SCAN+rVV10", "before_relaxation": {"source": "a calculated one from the Alexandria database", "space_group": "P2/m", "cell": {"a": 6.838, "b": 4.197, "c": 8.14, "beta": 107}, "sites": [["Tl", "1a", 0, 0, 0], ["Tl", "1e", 0.5, 0.5, 0], ["Ag", "1f", 0, 0.5, 0.5], ["U", "1g", 0.5, 0, 0.5], ["Se", "2m", 0.2517, 0, 0.7048], ["Se", "2n", 0.2762, 0.5, 0.2954]]}}, "notes_on_the_results": {"notes": ["Through its 6 Se, Tl1 shares edges with 6 Tl, 4 Ag and 2 U, and corners with 6 U. Through its 6 Se, Tl2 shares edges with 6 Tl, 2 Ag and 4 U, and corners with 6 Ag. Through its 6 Se, Ag shares edges with 6 Tl, 2 Ag and 4 U, and corners with 6 Tl. Through its 6 Se, U shares edges with 6 Tl, 4 Ag and 2 U, and corners with 6 Tl."]}, "run_times": {"relaxation_and_ground_state": ["The learned potential PET-OMat, first guess at the structure, which DFT may not use (8 atoms): 12 s on 4 vCPUs (AMD EPYC).", "r²SCAN+rVV10 single point, 2 runs (8 atoms): 10 s (50 k-points, spin-polarised) and 11 s (144 k-points, light settings) on 4 vCPUs.", "r²SCAN+rVV10 single point, 4 runs (16 atoms, spin-polarised, light settings): from 11 s to 21 s (both of those: 72 k-points) on 16 vCPUs, summing to 58 s.", "r²SCAN+rVV10 relaxation, 4 runs (spin-polarised): from 73 s (16 atoms, 192 k-points, 2 steps) to 2.6 min (8 atoms, 384 k-points, 4 steps) on 16 vCPUs, summing to 8.0 min.", "r²SCAN+rVV10 single point, 7 runs (spin-polarised, light settings): from 13 s (8 atoms, 144 k-points) to 40 s (8 atoms, 168 k-points) on 16 vCPUs, summing to 2.8 min.", "r²SCAN+rVV10 single point with band energies, 4 runs (16 atoms, spin-polarised): from 24 s (24 k-points, bands at 12 k-points) to 2.1 min (192 k-points, bands at 63 k-points) on 16 vCPUs, summing to 4.6 min.", "r²SCAN+rVV10+SOC single point with band energies, 2 runs (16 atoms, 24 k-points): 23 s (bands at 12 k-points) and 32 s (with a search for the band edges over many further k-points) on 16 vCPUs (AMD EPYC).", "Together these used 4.6 vCPU-hours."]}}